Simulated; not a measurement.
{"formula": "HfGeS4", "space_group": "Cmc2_1", "property": "dielectric response", "method": {"name": "r²SCAN perturbation theory for the field, and r²SCAN+rVV10 finite displacements for the vibrations, at 0 K", "program": "dft", "known_error": "In our tests against measurements, in r²SCAN, electronic permittivities over 5, in transition metals' compounds, were typically 16% too high (12 crystals), and static ones under 20 in those compounds were 13% off (10, mostly measured at room temperature)."}, "notes": ["In our tests on crystals that have gaps under 1.5 eV and no Pb or Bi, the electronic permittivity was up to 40% off.", "The indices and the reflectance, at normal incidence, hold well below the gap and above the vibrations, and the polarisability is by Clausius and Mossotti's relation. A single permittivity is a mean over directions, and the single index and the reflectance follow from the mean electronic permittivity. The principal indices are listed lowest first, and the birefringence is their spread.", "Tensors have x along a and y in the plane of a and b, and a Born tensor is that of the atom at its site's listed position, with a row for each direction of the field. An element's sites are numbered in the structure's order.", "The listed frequencies are harmonic, at Γ and transverse, with each degenerate set given once. Stability away from Γ wasn't calculated.", "The static permittivity is for a cell that keeps its shape, so it leaves out any part from a piezoelectric strain.", "The values leave out spin–orbit coupling."], "caution": "Some of these results are doubtful; see the notes after them.", "structure": {"cell": {"a": 3.568, "b": 14.445, "c": 10.061}, "sites": [["Hf", "4a", 0, 0.1504, 0], ["Ge", "4a", 0, 0.2812, 0.2068], ["S", "4a", 0, 0.1166, 0.7383], ["S", "4a", 0, 0.2305, 0.4258], ["S", "4a", 0, 0.4076, 0.668], ["S", "4a", 0, 0.4793, 0.4879]], "relaxed_in": "r²SCAN+rVV10", "starting_structure": "a calculated one from the Open Quantum Materials Database"}, "values": {"static_permittivity": 9.98, "electronic_permittivity": 6.92, "ionic_permittivity": 3.06, "refractive_index": 2.63, "principal_refractive_indices": [2.291, 2.761, 2.811], "birefringence": 0.519, "reflectance_below_the_gap": 0.202, "electronic_polarisability_Å3_per_formula_unit": 20.5, "static_permittivity_tensor": [[13.8, 0, 0], [0, 5.73, 0], [0, 0, 10.4]], "electronic_permittivity_tensor": [[7.9, 0, 0], [0, 5.25, 0], [0, 0, 7.62]], "born_charges_e": [{"site": "Hf", "mean": 3.19, "tensor": [[4.89, 0, 0], [0, 1.48, -0.31], [0, -0.61, 3.2]]}, {"site": "Ge", "mean": 2.28, "tensor": [[3.14, 0, 0], [0, 1.25, 0.31], [0, 0.05, 2.44]]}, {"site": "S1", "mean": -1.68, "tensor": [[-2.56, 0, 0], [0, -0.81, 0.26], [0, 0.44, -1.67]]}, {"site": "S2", "mean": -2.07, "tensor": [[-2.47, 0, 0], [0, -0.97, -0.34], [0, -0.43, -2.77]]}, {"site": "S3", "mean": -0.92, "tensor": [[-1.4, 0, 0], [0, -0.23, -0.42], [0, -0.26, -1.13]]}, {"site": "S4", "mean": -0.8, "tensor": [[-1.61, 0, 0], [0, -0.71, 0.05], [0, -0.26, -0.07]]}], "infrared_active_frequencies_cm-1": [49, 85, 86, 115, 116, 143, 146, 156, 168, 174, 214, 223, 237, 251, 260, 263, 272, 282, 292, 293, 297, 328, 345, 366, 370, 520, 520], "permittivity_that_each_adds": [0.0, 0.01, 0.05, 0.04, 0.0, 0.0, 0.06, 0.14, 0.06, 0.01, 1.38, 0.0, 0.24, 0.0, 0.05, 0.09, 0.04, 0.01, 0.19, 0.4, 0.03, 0.16, 0.02, 0.03, 0.03, 0.01, 0.0], "other_optical_frequencies_cm-1": [63, 98, 160, 211, 223, 293], "highest_polar_longitudinal_frequency_cm-1": 521}, "ground_state": {"method": "r²SCAN+rVV10", "program": "dft", "energy_above_hull_meV_per_atom": 84, "magnetic_order": "none"}, "notes_on_the_results": {"notes": ["Light that passes straight through the layers has indices of 2.761 and 2.811, which differ by 0.049. The least direct gap is only 1.13 eV in r²SCAN+rVV10, whose gaps are usually too narrow, so the electronic permittivity and the figures that grow with it may be too large. In our tests r²SCAN's ε∞ was 7% above measurement in GaAs, but 29% in Cu₂O, whose band edge has d states.", "For a field straight across the layers the static permittivity is 5.73. Of the 3.06 that the ions add to the mean permittivity, 1.38 comes from the vibration at 214 cm⁻¹ (kinetic energy 74% S and 24% Hf) and 0.40 from that at 293 cm⁻¹ (81% S and 18% Ge). The lowest vibration that adds 0.1 or more is at 156 cm⁻¹ (99% S), and adds 0.14. The polar vibrations' mean frequency, weighted by what each adds and taken over inverse squares, is 223 cm⁻¹. That leaves out those under 115 cm⁻¹, which together add only 0.07.", "The lowest optical vibration's kinetic energy is 44% S, 29% Ge and 26% Hf, and the highest one's 99% S.", "The remaining notes are on the crystal's structure and ground state.", "At its size, the gap in r²SCAN+rVV10 is typically 20 to 40% too narrow, by our tests, and can be under half the real one."]}, "run_times": {"this_property": ["r²SCAN+rVV10 finite-difference Γ-point phonons with their ground state (12 atoms, 120 k-points): 2.9 min on 16 vCPUs (Intel Xeon).", "r²SCAN DFPT permittivity and Born charges with their ground state (12 atoms, 120 k-points, further k-points of its own for the field's response): 41 s on 16 vCPUs (AMD EPYC).", "Together these used 57 vCPU-minutes."]}}